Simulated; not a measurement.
{"formula": "Sc4CuC2", "space_group": "Cmcm", "property": "magnetic moments under pressure", "method": {"name": "r²SCAN, from cells of slightly less and more volume with the shape and atoms relaxed, at 0 K", "program": "dft", "known_error": "In our tests of r²SCAN on three strongly magnetic metals, the net moment's fall with pressure was within 12% of the measured one in two of them, but three times too small in YFe₂, and in 29 crystals whose d ln m/d ln V was 1 or more, another meta-GGA found no magnetic order in half, and typically differed by a factor of two in the rest."}, "notes": ["The remaining notes are on the crystal's structure and ground state.", "r²SCAN can give a metal moments that are too large, or that the real one lacks, and can choose the wrong order."], "structure": {"cell": {"a": 3.401, "b": 11.108, "c": 11.903}, "sites": [["Sc", "4a", 0, 0, 0], ["Sc", "4c", 0, 0.4336, 0.25], ["Sc", "8f", 0, 0.2627, 0.6034], ["Cu", "4c", 0, 0.1183, 0.25], ["C", "8f", 0, 0.3653, 0.0639]], "relaxed_in": "r²SCAN", "starting_structure": "a calculated one from the Alexandria database"}, "values": {"log_moment_slope_with_log_volume": 0.54, "hydrostatic_bulk_modulus_GPa": 108}, "ground_state": {"method": "r²SCAN", "program": "dft", "energy_above_hull_meV_per_atom": 99, "magnetic_order": "antiferromagnetic"}, "notes_on_the_results": {"notes": ["With 2% less and more volume (steps of 0.02 in ln V), and the shape and atoms relaxed, in the same magnetic order, the pressure changes by +2.25 and −2.07 GPa, which is a bulk modulus of 108 GPa. Each 1% of volume changes a by 0.30%, b by 0.35% and c by 0.35%.", "The integral of the spin density's size, which is 0.23 μB per atom, changes by −1.08% when squeezed and by +1.08% when stretched, so d ln m/d ln V is 0.54."]}, "run_times": {"this_property": ["r²SCAN relaxation in a fixed cell, 6 runs (28 atoms, 198 k-points, spin-polarised): from 68 s (2 steps) to 2.5 min (4 steps) on 16 vCPUs (Intel Xeon), summing to 10 min."]}}